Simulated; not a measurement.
{"property": "XPS core-level shifts at a defect", "host": "monoclinic ZrO₂", "formula": "ZrO2", "space_group": "P2_1/c", "defect": "Al on a site of Zr next to an interstitial H", "symbol": "Al_Zr–H_i(0)", "charge": 0, "series": ["Core-level shifts of Al in monoclinic ZrO₂", "Core-level shifts of the host's atoms around a guest on a site of Zr next to an interstitial H in monoclinic ZrO₂"], "method": "Every value is calculated by DFT, and not measured, in the plane-wave PAW program VASP 6.6.1. The cell has 144 sites, on a lattice from r²SCAN in our DFT code, with one mean-value k-point, a cutoff of 410 eV and the PAW files Al_GW, H, O and Zr_sv. The start is the lowest state of this charge in an earlier search of many sites, shapes and spins, in r²SCAN and HSE06. Its relaxation is in the meta-GGA r²SCAN, as a closed shell. That state's bonds, charges and core levels are used to choose at most three atoms, within 5.5 Å of the defect. On that structure, r²SCAN, the screened hybrid HSE06 and the GGA PBEsol give each one's binding energy as the difference of two total energies (ΔSCF), without and with a whole core hole. Its electron leaves the cell, the valence electrons relax, and the atoms and the other core electrons are held. The hole has no spin, and there is no spin–orbit coupling. Such an energy holds a constant of the PAW file, so only its shift is given, from a reference in the same supercell. Our own code aligns each cell with the perfect one by its far atoms' core levels, and takes out the potential of a charged defect's images, as Kumagai and Oba's point charges (Phys. Rev. B 89, 195205) in the crystal's calculated static permittivity. Bader charges are from critic2, with the smooth valence density summed in the whole density's basins, so they can differ from all-electron ones. The warm-ups start from neutral atoms' density, which in a charged cell draws a harmless warning from VASP's mixer (BRMIX).", "definitions": "A positive shift is to a higher binding energy. It's that between two peaks of one sample, with one Fermi level, in the limit of few defects. A defect that moves the Fermi level also moves all the peaks together, which isn't counted. A charged defect's own potential is counted, with no screening by free carriers or by a nearby defect of the other sign. The initial-state part is from the Kohn–Sham core level in the ground state, and the screening part is the rest, which is negative where the electrons screen the hole better than at the reference. The final state is the one that an SCF with a closed shell reached, and there are no satellites, widths or intensities. Few atoms lie beside a dilute defect, so a shift doesn't show that its peak could be seen. A small v is a vacancy.", "lab_check": "This method missed its lab check, whose mark was a mean miss of 25%. On 36 shifts of a host's atom with one or two known bonds changed, r²SCAN's mean miss was 0.63 eV, or 56% of the measured shifts' mean size (59% in HSE06 and 52% in PBEsol). Of the 34 that were measured at 0.3 eV or more, it gave 33 the right sign and 1 almost no shift, but it gave the smaller shift of Si–H in silicon the wrong sign. All are lines of O, C, Si, Ge or As, so no metal's line was checked, and none was measured at a lone defect in a bulk crystal. They are of the same bond at a surface, at an interface or in a film, where its strain, screening and charge differ. Our shift was too large in 13 of the 14 where our defect was charged (mostly O–H), and too small in 15 of the 22 where it was neutral. On 6 shifts between two forms of a guest, mostly in heavily doped or implanted samples, r²SCAN's mean miss was 2.55 eV (89%), with every sign right. Most of that miss is from two shifts in SiO₂ between forms of opposite charge, which it made about 2.5 times too large.", "known_error": "In our tests in r²SCAN, a cell about twice as large moved 35 shifts at 16 charged defects by a mean 0.02 eV (1.5% of their mean size) and at most 0.08, and 12 shifts at 6 neutral ones by a mean 0.04 eV (6%) and at most 0.15, at a deep defect in silicon. A cutoff of 600 eV with harder PAW files for the light elements moved 20 shifts by a mean 0.01 eV (0.7%). Like atoms' core levels in the perfect cells differ by up to 0.04 eV, and mostly by under 0.01, so a shift of under 0.1 eV means little. Searching 61 defects again, with three times the random moves, found a lower state at 7 of their 183 stable charges (4%).", "notes": ["H has no core level.", "In our tests on a few gas molecules, the frozen core of this PAW file for Al put two Al 2p shifts a mean 0.15 eV (12%) off all-electron ΔSCF's in PySCF."], "lines": [{"line": "Al 2p", "atom": "Al1", "which": "the defect's own Al", "neighbours_in_r²SCAN": "6 O at 1.87 to 2.13 Å", "Bader_charge_in_r²SCAN_e": 2.52, "against": "the line of Al_Zr(-1) in the same crystal", "shift_eV": {"r²SCAN": 0.15, "HSE06": 0.16, "PBEsol": 0.14}, "agreement_between_methods": "The three methods agree on the sign. They span 0.02 eV, or 13% of their mean size.", "parts_in_r²SCAN_eV": {"initial_state": 0.13, "screening": 0.02}, "alignment_and_images_included_in_r²SCAN_eV": 0.18, "reference_sites_in_r²SCAN": [{"neighbours": "6 O at 1.86 to 2.14 Å", "Bader_charge_e": 2.52}]}, {"line": "O 1s", "atom": "O3", "which": "an O that is bonded to H, and is on or near a site of its own, 1.0 Å from the nearest part of the defect", "neighbours_in_r²SCAN": "1 H at 0.97 Å, 1 Al at 2.13 Å and 2 Zr at 2.32 Å", "Bader_charge_in_r²SCAN_e": -1.39, "against": "the line of O on the same kind of site in the perfect crystal", "shift_eV": {"r²SCAN": 1.97, "HSE06": 1.97, "PBEsol": 1.79}, "shift_from_the_mean_line_of_all_its_sites_eV": {"r²SCAN": 1.74, "HSE06": 1.72, "PBEsol": 1.56}, "agreement_between_methods": "The three methods agree on the sign. They span 0.18 eV, or 9% of their mean size.", "parts_in_r²SCAN_eV": {"initial_state": 1.15, "screening": 0.82}, "alignment_and_images_included_in_r²SCAN_eV": -0.07, "reference_sites_in_r²SCAN": [{"share": 0.5, "neighbours": "4 Zr at 2.15 to 2.27 Å", "Bader_charge_e": -1.36, "shift_from_the_mean_eV": 0.22}, {"is_this_atom's": true, "share": 0.5, "neighbours": "3 Zr at 2.05 to 2.16 Å", "Bader_charge_e": -1.3, "shift_from_the_mean_eV": -0.22}]}, {"line": "O 1s", "atom": "O16", "which": "of the O at and around the defect, the one with the largest negative initial-state shift, which is on or near a site of its own, 2.9 Å from the nearest part of the defect", "neighbours_in_r²SCAN": "3 Zr at 2.06 to 2.13 Å", "Bader_charge_in_r²SCAN_e": -1.29, "against": "the line of O on the same kind of site in the perfect crystal", "shift_eV": {"r²SCAN": -0.57, "HSE06": -0.62, "PBEsol": -0.54}, "shift_from_the_mean_line_of_all_its_sites_eV": {"r²SCAN": -0.35, "HSE06": -0.37, "PBEsol": -0.32}, "agreement_between_methods": "The three methods agree on the sign. They span 0.08 eV, or 14% of their mean size.", "parts_in_r²SCAN_eV": {"initial_state": -0.59, "screening": 0.02}, "alignment_and_images_included_in_r²SCAN_eV": -0.07, "reference_sites_in_r²SCAN": [{"is_this_atom's": true, "share": 0.5, "neighbours": "4 Zr at 2.15 to 2.27 Å", "Bader_charge_e": -1.36, "shift_from_the_mean_eV": 0.22}, {"share": 0.5, "neighbours": "3 Zr at 2.05 to 2.16 Å", "Bader_charge_e": -1.3, "shift_from_the_mean_eV": -0.22}]}], "structure_in_r²SCAN": {"shape": "One Al lies 0.41 Å from a 7-fold site of Zr, with 6 O at 1.87 to 2.13 Å and 1 H at 2.27 Å. One H lies between the sites, with 1 O at 0.97 Å. Those two atoms are 2.27 Å apart.", "largest_force_eV_per_Å": 0.03, "triplet_above_the_closed_shell_at_this_structure_and_k_point_eV": 4.25, "nearest_and_most_shifted_atoms": {"columns": "atom, x, y and z (Å from the defect's middle), Bader charge (e), and initial-state shift (eV; Al 2p, O 1s and Zr 3d) from its own site in the perfect crystal, or for one of the defect's own atoms from its reference", "rows": ["Al1 0.830 0.356 -0.685 +2.52 +0.13", "H2 -0.830 -0.356 0.686 +0.62 –", "O3 -0.306 -1.111 0.362 -1.39 +1.15", "O4 -0.820 1.247 -0.677 -1.40 -0.21", "O5 1.860 1.672 -1.611 -1.43 -0.05", "O6 0.086 -0.469 -2.254 -1.38 -0.21", "O7 2.280 -0.875 -1.209 -1.44 -0.29", "O8 1.497 1.393 0.911 -1.43 -0.29", "O9 -0.818 -0.567 3.008 -1.31 -0.01", "O10 -3.157 -0.931 1.297 -1.37 +0.08", "Zr11 -2.125 -2.520 0.053 +2.65 +0.23", "Zr12 0.446 -2.052 2.344 +2.65 -0.07", "O13 -1.317 2.012 1.954 -1.30 +0.05", "Zr14 -2.548 0.562 2.737 +2.65 -0.01", "O15 -2.748 -1.009 -1.323 -1.36 +0.08", "O16 2.088 -1.139 1.508 -1.29 -0.59", "Zr17 2.612 0.505 2.651 +2.66 -0.17"]}, "references": {"Al_Zr(-1)": "One Al lies on a 7-fold site of Zr, with 6 O at 1.86 to 2.14 Å."}, "primitive_cell_Å": ["5.1534 0.0000 -0.0098", "0.0000 5.2249 0.0000", "-0.8617 0.0000 5.2606"], "supercell_matrix": [[-1, -2, -1], [1, -2, 1], [-2, 1, 1]], "nearest_image_Å": 12.5}, "run_times": ["r²SCAN relaxation in VASP, with core levels and a triplet's single point, 2 runs (144 to 145 atoms): 822 to 1,306 s each on 16 vCPUs (AMD EPYC).", "r²SCAN relaxation of the perfect cell in VASP, with core levels and Bader charges (144 atoms): 405 s on 16 vCPUs (AMD EPYC).", "r²SCAN single point in VASP, and its Bader charges in critic2, 3 runs (144 to 145 atoms): 170 to 339 s each on 16 vCPUs (AMD EPYC, Intel Xeon).", "r²SCAN single points without a core hole and with each, in VASP, from a semilocal warm-up, 3 runs (144 to 145 atoms): 380 to 599 s each on 16 vCPUs (AMD EPYC).", "HSE06 single point without a core hole, in VASP, from a semilocal warm-up, 3 runs (144 to 145 atoms): 1,072 to 1,351 s each on 16 vCPUs (AMD EPYC).", "HSE06 single point with a core hole, in VASP, from a semilocal warm-up, 6 runs (144 to 145 atoms): 1,103 to 1,271 s each on 16 vCPUs (AMD EPYC, Intel Xeon).", "PBEsol single points without a core hole and with each, in VASP, from a semilocal warm-up, 3 runs (144 to 145 atoms): 235 to 523 s each on 16 vCPUs (AMD EPYC).", "PBEsol single point without a core hole, in VASP, from a semilocal warm-up (144 atoms): 140 s on 16 vCPUs (AMD EPYC)."]}